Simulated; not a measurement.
{"formula": "SrMg3Pt2", "space_group": "C2/m", "property": "Bader charges", "method": {"name": "r²SCAN, with Bader's analysis of the density", "program": "our DFT code", "known_error": "In our tests on over 100 crystals, our DFT code's and VASP's mean charges of an element differed by 0.01 e in the median, and by about 0.3 e at most, in perchlorates, where our DFT code's match a calculation with all the electrons."}, "notes": ["Sites are numbered by element in the order of the structure's list, and are given only where an element's atoms differ by 0.05 e or more.", "A Bader charge is not an oxidation state: in a salt it's usually smaller, and in an alloy it also counts how the atoms share the space.", "Our own script averages the atoms' charges, and gives any maximum of the density on a bond between two like atoms of a non-metal or metalloid to those atoms.", "Electrons between the atoms, as in an electride, count as an atom's unless the density has a maximum there.", "The values leave out spin–orbit coupling."], "values": {"mean_charges_e": {"Sr": 1.4, "Mg": 1.46, "Pt": -2.89}, "charges_of_unlike_sites_e": {"Mg1": 1.46, "Mg2": 1.5, "Mg3": 1.41, "Pt1": -3.3, "Pt2": -2.48}, "mean_basin_volumes_Å3": {"Sr": 20.7, "Mg": 7.5, "Pt": 45.0}}, "structure": {"cell": {"a": 16.245, "b": 4.317, "c": 8.529, "beta": 116.99}, "sites": [["Sr", "4i", 0.1486, 0, 0.0753], ["Mg", "4i", 0.0357, 0, 0.3586], ["Mg", "4i", 0.3197, 0, 0.5537], ["Mg", "4i", 0.3973, 0, 0.3006], ["Pt", "4i", 0.1861, 0, 0.66], ["Pt", "4i", 0.4861, 0, 0.8358]], "relaxed_in": "r²SCAN", "starting_structure": "a calculated one from the Alexandria database"}, "ground_state": {"method": "r²SCAN", "program": "our DFT code", "energy_above_hull_meV_per_atom": 41, "magnetic_order": "none"}, "run_times": {"this_property": ["Our DFT code, r²SCAN single point with Bader charges (12 atoms, 384 k-points): 24 s on 16 vCPUs (Intel Xeon)."]}}